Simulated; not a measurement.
{"material": "amorphous LaAlO₃", "defect": "interstitial Au", "method": "These results are calculated by density functional theory, in the hybrid HSE06 unless a key names another functional. The film is modelled by 6 periodic cells, with no surface, which were chosen from 8 for a low energy and a wide gap. First the learned potential PET-MAD-S 1.6 quenched them from the melt at about 60 K/ps, with springs to keep hot anions from pairing. r²SCAN then aged each by keeping whichever of over 100 local disturbances lowered it, and r²SCAN+rVV10 relaxed it to zero stress. Plain r²SCAN then relaxed its atoms once more. Each site is a random hollow of a cell. The film only relaxes about the defect, and isn't melted or annealed with it, so an impurity that was there during growth may be bonded otherwise. The search can move the defect by a bond or more, and to another place at each charge. Our plane-wave PAW DFT code relaxed each charge at fixed volume and spin, first in r²SCAN (500 eV) from distorted starts and from the neighbouring charges' structures, and then in HSE06 (450 eV) from the best of those, at the k-point (¼, ¼, ¼), with Γ too for the band edges. Spin–orbit coupling and zero-point motion are left out. Charged cells have Kumagai and Oba's correction, and vertical levels that of Gake et al., both in our own code, with the film's dielectric constants from perturbation theory in r²SCAN, at Γ in one to three of its cells.", "known_error": "In our tests, mostly on vacancies, H and main-group guests in oxides and nitrides, a site's thermodynamic level in HSE06 moved by 0.05 eV in VASP at the same structures (root mean square), by 0.2 in a cell four times as large, and by 0.2 with 60% more starts, which moved a mean of six sites by 0.1. Most hardly moved, and a few by 1 eV or more. Those starts moved HSE06's vertical levels by 0.4 eV, and formation energies in both HSE06 and r²SCAN by 0.2, apart from two sites in Si₃N₄. Where we compared them, HSE06's gaps of such cells lay from about 1.5 eV under measured ones (SiO₂ and AlN) to about 1 over (Nb₂O₅), so whether a level near an edge is in a real film's gap isn't settled.", "check_against_measurements": "In HSE06, eleven vertical levels in amorphous oxides were 0.9 eV from measured absorption, photoemission and detrapping energies (root mean square), which misses our bar of 0.6, though an absorption also has the attraction that these leave out. The error in a change was 1.2 eV, against 2.1 for predicting none. HSE06's thermodynamic levels in two silicate glasses failed against redox potentials in melts: under 80% of pairs were in order, and changes were worse than predicting none. A melt compensates each charge and these cells don't, and the errors follow the defect's charge, by about 1 eV for each unit.", "warnings": [], "definitions": "A level is the Fermi level at which two relaxed charges are equal in energy, whatever barrier lies between them. A vertical level keeps the atoms of its first charge, and has no attraction between electron and hole. Each method's edges are its own highest filled and lowest empty levels of the same cell with nothing added. They can be tail states, and they and the film's own traps can lie on the miscoordinated atoms that a fast quench leaves. U is the level at which a charge gains an electron less that at which it loses one. It is given only at sites where every carrier is on or beside the defect, and the spin on the Au changes in both steps with no bond between anions made or broken, so its mean needn't be the difference of the mean levels. A carrier counts as spread if under about half of it lies in a sphere of 15 atoms' volume. So small a cell can't hold a shallow, hydrogen-like state. A state with no unpaired electron is spin-restricted. Each method has its own state of each charge, which is the lowest that it found, except that one with a spread carrier has to be 0.7 eV lower to count, and one with a carrier trapped elsewhere 0.5 eV. Charges that weren't tried can be lower, as the film itself can trap further carriers. A bond is any contact within 0.45 Å of the covalent radii's sum that no third atom bridges at over 80°. Formation energies have the Fermi level at the method's own valence edge, and exchange atoms with fcc Au. They leave out what the glass itself gained, where undoing the defect shows a gain. If the Au held all the change, its formal valence would be the charge. An atom's spin or share is that in its Voronoi cell.", "charges_tried": ["+3", "+2", "+1", "0", "−1"], "site": "6 of 6", "place_angstrom": [7.92, 7.91, -0.01], "the_host_cells_atoms_by_number_of_bonds_in_r2scan": {"Al": {"4": 16, "5": 5}, "La": {"6": 9, "7": 7, "8": 5}, "O": {"3": 21, "4": 41, "5": 1}}, "structure_before_relaxing_made_from_the_r2scan_host": {"lattice_angstrom": [[11.279, -0.109, -0.594], [-0.114, 11.239, 0.121], [-0.589, 0.108, 11.997]], "positions_angstrom": {"Al1": [9.94, 8.57, 10.46], "Al2": [1.31, 3.86, 5.98], "Al3": [10.45, 3.43, 3.3], "Al4": [5.85, 9.24, 1.19], "Al5": [0.14, 8.69, 5.21], "Al6": [9.59, 3.07, 6.33], "Al7": [3.1, 6.09, 8.29], "Al8": [7.46, 5.96, 12.18], "Al9": [9.51, 1.26, 1.74], "Al10": [6.97, 2.63, 9.95], "Al11": [7.73, 1.95, 4.01], "Al12": [1.02, 6.56, 10.64], "Al13": [4.09, 8.03, -1.28], "Al14": [3.2, 5.83, 5.51], "Al15": [5.57, 4.39, 4.13], "Al16": [6.9, 6.48, 2.33], "Al17": [8.65, 10.23, 0.07], "Al18": [3.39, 0.26, 1.31], "Al19": [0.38, 6.06, 7.49], "Al20": [2.9, 1.43, 7.67], "Al21": [5.07, 5.32, 10.15], "La22": [3.29, 6.24, 1.86], "La23": [3.0, 9.24, 7.44], "La24": [2.47, 3.36, 10.62], "La25": [6.49, 8.39, 9.4], "La26": [5.67, 3.47, 7.23], "La27": [9.36, 8.52, 7.25], "La28": [5.06, 0.09, 10.19], "La29": [9.08, 5.77, 5.07], "La30": [-0.38, 6.76, 2.0], "La31": [3.41, 9.26, 3.7], "La32": [6.19, -0.03, 6.46], "La33": [8.96, 0.56, 8.91], "La34": [5.91, 2.95, 1.12], "La35": [8.55, 9.72, 3.63], "La36": [10.47, 3.39, 11.4], "La37": [0.28, 0.66, 5.88], "La38": [0.44, 10.24, 2.09], "La39": [1.14, 11.13, 10.22], "La40": [2.35, 2.95, 2.93], "La41": [5.87, 7.34, 5.69], "La42": [8.49, 5.42, 9.06], "O43": [10.05, 6.24, 7.57], "O44": [7.8, 10.11, 7.71], "O45": [4.28, 4.52, 11.52], "O46": [10.02, 9.05, 0.05], "O47": [1.57, 4.68, 1.62], "O48": [5.45, 8.87, -0.49], "O49": [0.56, 2.77, 4.67], "O50": [4.42, 1.54, 6.82], "O51": [6.34, 4.17, 9.41], "O52": [10.55, 2.68, 1.72], "O53": [10.29, 0.15, 2.89], "O54": [5.69, 7.78, 2.22], "O55": [6.78, 5.72, 3.92], "O56": [6.08, 1.93, 11.24], "O57": [4.24, 6.98, 9.54], "O58": [7.68, 0.33, 4.65], "O59": [6.68, 1.51, 8.58], "O60": [2.32, 4.55, 4.65], "O61": [10.34, 9.75, 5.46], "O62": [2.46, 0.36, 2.83], "O63": [4.8, 9.48, 5.58], "O64": [2.11, 10.65, 0.44], "O65": [2.74, 9.44, 9.84], "O66": [7.03, 6.85, 7.61], "O67": [8.15, 7.94, 5.11], "O68": [3.2, 1.43, 9.42], "O69": [1.76, 11.21, 7.68], "O70": [3.74, 1.91, 0.81], "O71": [6.9, 5.05, 1.28], "O72": [7.93, 1.84, 2.27], "O73": [5.0, 10.03, 8.38], "O74": [-0.17, 7.5, 11.46], "O75": [1.76, 8.05, 2.31], "O76": [3.71, 7.02, 6.89], "O77": [9.73, 0.44, 0.22], "O78": [6.35, 2.88, 4.53], "O79": [10.95, 4.28, 6.1], "O80": [9.6, 5.23, -0.3], "O81": [10.29, 5.15, 3.21], "O82": [9.19, 2.9, 4.52], "O83": [7.48, 9.91, 1.35], "O84": [4.47, 4.18, 2.79], "O85": [6.51, 6.32, 10.75], "O86": [10.36, 9.87, 9.31], "O87": [1.48, 6.78, 8.87], "O88": [7.29, 10.44, 10.52], "O89": [0.49, 1.96, 10.84], "O90": [10.61, 8.47, 3.05], "O91": [1.66, 9.57, 5.23], "O92": [8.7, 2.83, 9.94], "O93": [10.01, 1.5, 6.92], "O94": [2.48, 7.03, 11.57], "O95": [4.65, 10.42, 1.75], "O96": [8.7, 7.77, 9.56], "O97": [3.88, 4.6, 8.82], "O98": [0.07, 7.25, 6.17], "O99": [4.83, 4.97, 5.63], "O100": [0.63, 4.86, 10.64], "O101": [8.22, 4.0, 6.88], "O102": [8.39, 7.03, 1.53], "O103": [3.68, 6.97, 4.21], "O104": [1.99, 5.31, 6.94], "O105": [1.78, 2.51, 6.96], "Au106": [7.92, 7.91, -0.01]}}, "gap_in_hse06_ev": 5.2, "gap_in_r2scan_ev": 4.15, "levels": [{"charges": "+3/+2", "above_valence_edge_in_hse06_ev": 1.26, "below_conduction_edge_in_hse06_ev": 3.94, "above_valence_edge_in_r2scan_ev": 0.46, "notes_on_hse06": ["Here a carrier lies mainly on the film's atoms beyond the defect's first neighbours at charge +3, in a trap that the film has anyway or that the defect made."]}, {"charges": "+2/+1", "above_valence_edge_in_hse06_ev": 0.81, "below_conduction_edge_in_hse06_ev": 4.39, "above_valence_edge_in_r2scan_ev": 0.14}, {"charges": "+1/0", "above_valence_edge_in_hse06_ev": 3.29, "below_conduction_edge_in_hse06_ev": 1.91, "above_valence_edge_in_r2scan_ev": 2.31}, {"charges": "0/−1", "above_valence_edge_in_hse06_ev": 2.56, "below_conduction_edge_in_hse06_ev": 2.65, "above_valence_edge_in_r2scan_ev": 1.81}, {"charges": "+3/+1", "above_valence_edge_in_hse06_ev": 1.04, "below_conduction_edge_in_hse06_ev": 4.16, "above_valence_edge_in_r2scan_ev": 0.3, "notes_on_hse06": ["Here a carrier lies mainly on the film's atoms beyond the defect's first neighbours at charge +3, in a trap that the film has anyway or that the defect made."]}, {"charges": "+1/−1", "above_valence_edge_in_hse06_ev": 2.92, "below_conduction_edge_in_hse06_ev": 2.28, "above_valence_edge_in_r2scan_ev": 2.06}], "vertical_levels": [{"from_charge": "+2", "to_charge": "+3", "above_valence_edge_in_hse06_ev": -0.71, "below_conduction_edge_in_hse06_ev": 5.91, "notes_on_hse06": ["Here it lies within the valence band."]}, {"from_charge": "+2", "to_charge": "+1", "above_valence_edge_in_hse06_ev": 2.23, "below_conduction_edge_in_hse06_ev": 2.97}, {"from_charge": "+1", "to_charge": "+2", "above_valence_edge_in_hse06_ev": -0.21, "below_conduction_edge_in_hse06_ev": 5.41, "notes_on_hse06": ["Here it lies within the valence band."]}, {"from_charge": "0", "to_charge": "+1", "above_valence_edge_in_hse06_ev": 1.29, "below_conduction_edge_in_hse06_ev": 3.91}, {"from_charge": "0", "to_charge": "−1", "above_valence_edge_in_hse06_ev": 3.9, "below_conduction_edge_in_hse06_ev": 1.3}, {"from_charge": "−1", "to_charge": "0", "above_valence_edge_in_hse06_ev": 1.36, "below_conduction_edge_in_hse06_ev": 3.84}], "u_by_charge_in_hse06_ev": {"+1": 2.48, "0": -0.73}, "states_in_hse06": [{"charge": "+3", "unpaired_electrons": 0, "carriers": "some trapped elsewhere in the film", "lowest_of_the_charges_tried_at_fermi_levels": "below 1.04 eV", "formation_energy_in_r2scan_ev": 0.75, "correction_included_in_hse06_ev": 1.83, "bonds_of_the_added_Au": "O at 1.95, O at 2.00, Al at 2.69, La at 3.06 Å", "new_bonds_between_anions": ["O75–O103 at 1.45 Å"], "trapped_pairs": [{"what": "two holes, in a new bond", "mainly_on": [{"atom": "O75", "from_the_added_atom_angstrom": 5.0, "bonds": "O at 1.45, La at 2.43, La at 2.49, La at 2.53 Å"}, {"atom": "O103", "from_the_added_atom_angstrom": 6.2, "bonds": "O at 1.45, Al at 1.91, La at 2.55, La at 2.96 Å"}]}], "other_minima": [{"uncorrected_energy_over_this_in_hse06_ev": 0.78, "unpaired_electrons": 0, "carriers": "on or beside the defect"}, {"uncorrected_energy_over_this_in_hse06_ev": 0.84, "unpaired_electrons": 2}, {"uncorrected_energy_over_this_in_hse06_ev": 2.74, "unpaired_electrons": 2}], "unpaired_electrons_tried_in_either_method": [0, 2], "starts": {"HSE06": 5, "r²SCAN": 26}, "largest_force_ev_per_angstrom": 0.016, "relaxed_positions_of_atoms_that_moved_over_0.15_angstrom": {"Al5": [0.37, 8.69, 5.09], "Al8": [7.48, 5.86, 12.05], "Al16": [6.99, 6.54, 2.6], "Al17": [8.51, 10.46, -0.02], "La22": [4.05, 5.94, 1.41], "La27": [9.52, 8.6, 7.22], "La29": [9.16, 5.85, 4.96], "La30": [0.43, 6.33, 2.23], "La31": [3.48, 9.4, 3.78], "La35": [8.46, 9.75, 3.82], "La38": [0.32, 10.56, 1.99], "La41": [5.89, 7.27, 5.89], "O43": [10.01, 6.3, 7.38], "O45": [4.32, 4.66, 11.61], "O46": [9.86, 9.21, -0.17], "O47": [1.93, 4.66, 1.55], "O53": [10.15, 0.12, 2.85], "O55": [6.7, 5.69, 4.09], "O60": [2.18, 4.58, 4.62], "O61": [10.41, 9.65, 5.2], "O66": [6.78, 6.65, 7.8], "O67": [8.11, 7.98, 5.42], "O71": [7.05, 5.29, 1.38], "O75": [2.66, 7.24, 3.02], "O78": [6.33, 2.84, 4.72], "O81": [10.5, 5.07, 3.16], "O84": [4.63, 4.04, 2.8], "O88": [7.2, 10.56, 10.43], "O89": [0.59, 1.97, 11.0], "O90": [11.48, 8.5, 2.72], "O91": [1.83, 9.61, 5.39], "O98": [0.2, 7.21, 6.0], "O102": [8.56, 7.21, 2.91], "O103": [3.59, 6.87, 4.07], "Au106": [9.2, 7.91, 1.2]}}, {"charge": "+2", "unpaired_electrons": 1, "carriers": "on or beside the defect", "formation_energy_in_r2scan_ev": 1.21, "correction_included_in_hse06_ev": 1.01, "bonds_of_the_added_Au": "O at 1.94, O at 2.07, O at 2.25 Å", "atoms_with_most_spin": [{"atom": "Au106", "spin": 0.48}, {"atom": "O80", "spin": 0.27, "from_the_added_atom_angstrom": 2.3, "bonds": "Al at 1.77, Au at 2.25, La at 2.53, La at 2.55 Å"}], "unpaired_electrons_tried_in_either_method": [1], "starts": {"HSE06": 2, "r²SCAN": 26}, "largest_force_ev_per_angstrom": 0.037, "relaxed_positions_of_atoms_that_moved_over_0.15_angstrom": {"Al3": [10.42, 3.25, 3.45], "Al4": [5.87, 8.97, 1.15], "Al8": [8.56, 4.82, 13.71], "Al9": [9.22, 1.33, 1.77], "Al11": [7.67, 1.82, 4.16], "Al15": [5.66, 4.28, 4.28], "Al16": [7.01, 6.19, 2.43], "Al18": [3.51, -0.05, 1.23], "La22": [3.51, 5.97, 1.74], "La24": [2.52, 3.37, 10.77], "La25": [6.46, 8.53, 9.29], "La28": [5.06, 0.23, 10.28], "La30": [-0.14, 7.23, 1.86], "La31": [3.3, 9.07, 3.73], "La34": [5.96, 2.81, 1.09], "La37": [0.22, 0.72, 6.02], "La38": [0.34, 10.74, 2.05], "La40": [2.63, 2.78, 3.13], "La42": [8.43, 5.5, 8.94], "O45": [4.42, 4.61, 11.64], "O47": [2.09, 3.98, 1.34], "O52": [9.92, 2.97, 1.72], "O53": [10.23, 0.46, 2.94], "O54": [5.79, 7.34, 1.91], "O55": [6.8, 5.65, 4.09], "O56": [6.34, 1.94, 11.29], "O58": [7.69, 0.21, 4.77], "O62": [2.59, 0.39, 2.71], "O64": [2.04, 10.44, 0.52], "O66": [7.17, 6.97, 7.51], "O70": [4.23, 1.29, 0.35], "O71": [7.41, 4.56, 1.79], "O72": [7.64, 1.62, 2.41], "O75": [1.97, 7.59, 2.33], "O77": [9.63, 0.43, 0.34], "O78": [6.35, 2.76, 4.82], "O80": [9.81, 5.25, 0.16], "O81": [10.17, 4.97, 3.16], "O82": [9.17, 2.76, 4.6], "O83": [7.49, 9.68, 1.35], "O84": [4.68, 4.01, 2.86], "O85": [6.51, 6.42, 10.39], "O89": [0.59, 1.92, 11.08], "O90": [10.87, 8.82, 2.93], "O92": [8.79, 2.96, 9.93], "O95": [4.61, 9.99, 1.87], "O98": [0.05, 7.24, 6.02], "O102": [8.65, 6.79, 2.03], "O103": [3.87, 6.86, 4.18], "Au106": [8.04, 6.65, 0.06]}}, {"charge": "+1", "unpaired_electrons": 0, "carriers": "on or beside the defect", "lowest_of_the_charges_tried_at_fermi_levels": "above 1.04 eV and below 2.92 eV", "formation_energy_in_r2scan_ev": 1.35, "correction_included_in_hse06_ev": 0.37, "bonds_of_the_added_Au": "O at 1.98, O at 2.10 Å", "other_minima": [{"uncorrected_energy_over_this_in_hse06_ev": 0.19, "unpaired_electrons": 0}], "unpaired_electrons_tried_in_either_method": [0, 2], "starts": {"HSE06": 2, "r²SCAN": 22}, "largest_force_ev_per_angstrom": 0.052, "relaxed_positions_of_atoms_that_moved_over_0.15_angstrom": {"Al3": [10.4, 3.24, 3.47], "Al4": [5.86, 8.99, 1.17], "Al8": [8.62, 4.75, 13.64], "Al9": [9.21, 1.29, 1.78], "Al11": [7.66, 1.79, 4.16], "Al15": [5.68, 4.29, 4.27], "Al16": [7.04, 6.28, 2.41], "Al18": [3.51, -0.02, 1.23], "La22": [3.49, 5.98, 1.75], "La24": [2.53, 3.37, 10.78], "La25": [6.45, 8.51, 9.32], "La28": [5.07, 0.23, 10.3], "La30": [-0.2, 7.22, 1.82], "La31": [3.3, 9.04, 3.71], "La36": [10.63, 3.38, 11.4], "La37": [0.2, 0.71, 6.03], "La38": [0.33, 10.73, 2.05], "La40": [2.65, 2.77, 3.14], "O45": [4.43, 4.64, 11.65], "O47": [2.15, 3.93, 1.33], "O52": [9.93, 2.91, 1.75], "O53": [10.2, 0.4, 2.94], "O54": [5.72, 7.41, 2.03], "O55": [6.81, 5.66, 4.06], "O56": [6.34, 1.96, 11.29], "O58": [7.66, 0.16, 4.73], "O62": [2.57, 0.4, 2.71], "O64": [2.05, 10.47, 0.51], "O66": [7.13, 6.95, 7.53], "O70": [4.24, 1.32, 0.38], "O71": [7.47, 4.65, 1.72], "O72": [7.63, 1.66, 2.41], "O75": [1.96, 7.58, 2.32], "O78": [6.37, 2.77, 4.82], "O80": [10.12, 5.18, 0.29], "O81": [10.08, 4.95, 3.18], "O82": [9.16, 2.7, 4.63], "O84": [4.7, 4.01, 2.86], "O85": [6.55, 6.41, 10.4], "O89": [0.65, 1.92, 11.03], "O90": [10.89, 8.84, 2.94], "O92": [8.79, 2.97, 9.94], "O95": [4.6, 10.02, 1.88], "O98": [0.05, 7.23, 6.02], "O102": [8.61, 7.07, 2.1], "O103": [3.84, 6.85, 4.2], "Au106": [7.94, 6.93, 0.1]}}, {"charge": "0", "unpaired_electrons": 1, "carriers": "on or beside the defect", "formation_energy_in_r2scan_ev": 3.66, "bonds_of_the_added_Au": "O at 2.18, O at 2.30, Al at 2.40, La at 3.07 Å", "atoms_with_most_spin": [{"atom": "Au106", "spin": 0.38}, {"atom": "O102", "spin": 0.21, "from_the_added_atom_angstrom": 2.2, "bonds": "Al at 1.73, Au at 2.18, La at 2.47, La at 2.54 Å"}, {"atom": "Al8", "spin": 0.1, "from_the_added_atom_angstrom": 2.4, "bonds": "O at 1.71, O at 1.73, O at 1.75, Au at 2.40 Å"}], "other_minima": [{"uncorrected_energy_over_this_in_hse06_ev": 0.08, "unpaired_electrons": 1}, {"uncorrected_energy_over_this_in_hse06_ev": 0.86, "unpaired_electrons": 1, "carriers": "some trapped elsewhere in the film"}], "unpaired_electrons_tried_in_either_method": [1], "starts": {"HSE06": 4, "r²SCAN": 24}, "largest_force_ev_per_angstrom": 0.012, "relaxed_positions_of_atoms_that_moved_over_0.15_angstrom": {"Al8": [7.46, 5.83, 12.03], "Al16": [6.93, 6.54, 2.51], "Al17": [8.6, 10.56, -0.02], "La22": [3.62, 6.19, 1.74], "La29": [9.12, 5.92, 4.89], "La30": [0.12, 6.54, 2.07], "La31": [3.53, 9.16, 3.7], "La36": [10.35, 3.24, 11.35], "La41": [5.88, 7.26, 5.84], "O46": [10.09, 9.51, -0.11], "O47": [1.73, 4.79, 1.7], "O53": [10.23, 0.07, 2.68], "O55": [6.68, 5.68, 4.04], "O66": [6.85, 6.75, 7.79], "O67": [8.14, 8.01, 5.43], "O71": [7.06, 5.19, 1.38], "O75": [2.01, 7.91, 2.28], "O77": [9.53, 0.85, 0.06], "O80": [9.52, 4.99, -0.44], "O81": [10.45, 5.12, 3.19], "O90": [10.9, 8.45, 3.0], "O91": [1.81, 9.51, 5.26], "O92": [8.68, 2.82, 9.78], "O102": [8.42, 7.33, 2.91], "Au106": [8.77, 7.87, 0.83]}}, {"charge": "−1", "unpaired_electrons": 0, "carriers": "on or beside the defect", "lowest_of_the_charges_tried_at_fermi_levels": "above 2.92 eV", "formation_energy_in_r2scan_ev": 5.48, "correction_included_in_hse06_ev": -0.18, "bonds_of_the_added_Au": "Al at 2.34, O at 2.46, Al at 2.73, Al at 2.78, La at 3.18, La at 3.37 Å", "unpaired_electrons_tried_in_either_method": [0], "starts": {"HSE06": 2, "r²SCAN": 14}, "largest_force_ev_per_angstrom": 0.003, "relaxed_positions_of_atoms_that_moved_over_0.15_angstrom": {"Al5": [0.3, 8.71, 5.2], "Al8": [7.45, 5.86, 12.02], "Al16": [7.01, 6.59, 2.48], "Al17": [8.65, 10.6, -0.04], "La22": [3.53, 6.24, 1.79], "La25": [6.55, 8.32, 9.57], "La26": [5.67, 3.34, 7.16], "La27": [9.51, 8.56, 7.28], "La29": [9.08, 5.94, 4.88], "La30": [-0.04, 6.6, 2.08], "La31": [3.55, 9.2, 3.7], "La32": [6.3, -0.14, 6.44], "La35": [8.66, 9.59, 3.68], "La36": [10.33, 3.26, 11.35], "La38": [0.59, 10.2, 2.13], "La41": [5.88, 7.26, 5.85], "La42": [8.39, 5.37, 8.94], "O44": [7.97, 10.22, 7.66], "O46": [10.19, 9.64, -0.15], "O47": [1.67, 4.86, 1.73], "O50": [4.42, 1.35, 6.87], "O51": [6.21, 4.05, 9.3], "O53": [10.22, 0.06, 2.63], "O55": [6.65, 5.71, 4.02], "O66": [6.82, 6.73, 7.8], "O67": [8.09, 8.08, 5.49], "O71": [7.06, 5.2, 1.37], "O73": [5.14, 9.9, 8.37], "O75": [1.97, 7.98, 2.28], "O77": [9.5, 0.93, 0.03], "O80": [9.52, 4.97, -0.41], "O81": [10.47, 5.11, 3.21], "O83": [7.53, 10.1, 1.27], "O85": [6.47, 6.12, 10.61], "O90": [10.91, 8.47, 3.0], "O91": [1.83, 9.53, 5.25], "O92": [8.67, 2.86, 9.76], "O97": [3.73, 4.59, 8.88], "O102": [8.52, 7.25, 3.04], "Au106": [8.56, 7.96, 0.61]}}]}